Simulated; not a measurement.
{"formula": "Y4Ru2Ag", "space_group": "R-3m", "property": "Bader charges", "method": {"name": "r²SCAN, with Bader's analysis of the density", "program": "our DFT code", "known_error": "In our tests on over 100 crystals, our DFT code's and VASP's mean charges of an element differed by 0.01 e in the median, and by about 0.3 e at most, in perchlorates, where our DFT code's match a calculation with all the electrons."}, "notes": ["Sites are numbered by element in the order of the structure's list, and are given only where an element's atoms differ by 0.05 e or more.", "A Bader charge is not an oxidation state: in a salt it's usually smaller, and in an alloy it also counts how the atoms share the space.", "Our own script averages the atoms' charges, and gives any maximum of the density on a bond between two like atoms of a non-metal or metalloid to those atoms.", "Electrons between the atoms, as in an electride, count as an atom's unless the density has a maximum there."], "values": {"mean_charges_e": {"Y": 1.44, "Ru": -2.34, "Ag": -1.1}, "charges_of_unlike_sites_e": {"Y1": 1.4, "Y2": 1.49}, "mean_basin_volumes_Å3": {"Y": 17.3, "Ru": 34.3, "Ag": 24.0}}, "structure": {"cell": {"a": 4.891, "c": 23.433}, "sites": [["Y", "6c", 0, 0, 0.1294], ["Y", "6c", 0, 0, 0.3804], ["Ru", "6c", 0, 0, 0.2523], ["Ag", "3a", 0, 0, 0]], "relaxed_in": "r²SCAN", "starting_structure": "a calculated one from the Alexandria database"}, "ground_state": {"method": "r²SCAN", "program": "our DFT code", "energy_above_hull_meV_per_atom": 64, "magnetic_order": "none"}, "run_times": {"this_property": ["Our DFT code, r²SCAN single point with Bader charges (7 atoms, 500 k-points): 9 s on 4 vCPUs (AMD EPYC)."]}}